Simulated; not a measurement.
{"reaction": "MnCp(CO)2(thf) → MnCp(CO)2 + THF", "what": "Loss of thf from dicarbonyl(cyclopentadienyl)(tetrahydrofuran)manganese as a neutral molecule, in the gas", "ligands": {"Cp": "cyclopentadienyl", "CO": "carbonyl", "thf": "tetrahydrofuran"}, "about": "Each species is calculated as one uncharged molecule in vacuum, in its lowest form found, whatever its form in a real solid, liquid or vapour. Molecules are chosen to fill series, and some have never been made.", "series": ["Loss of L from MnCp(CO)2L as a neutral molecule, in the gas"], "method": {"program": "The DFT code, in Gaussian basis sets, with all electrons and scalar relativity (X2C).", "structures": "Shapes, conformers and spins were searched with the learned potential OrbMol-v2. The lowest few of each spin were then relaxed in PBE0-D3(BJ), which also gave the harmonic vibrations. That used x2c-TZVPPall on C and H, and the energies' basis on other atoms.", "energies": "Single points on those structures, each with a search for lower electronic states, in x2c-TZVPPall (quadruple zeta from K on) with added diffuse functions, and with no counterpoise correction. Open shells are unrestricted, and so is a singlet where that lowers it. Each species has the spin that is lowest in ωB97M-V, which is the main method. ωB97M(2) is a double hybrid. Its second-order term can fail badly for a partly filled d shell, above all in the first row.", "CCSD(T)": "On restricted Hartree–Fock orbitals, in x2c-TZVPPall, plus MP2's change on going to x2c-QZVPPall with added diffuse functions. Hf to Hg instead have cc-pwCVTZ-PP and cc-pwCVQZ-PP, with core potentials. The valence is correlated, with any shells just under it, and the rest is frozen. It isn't extrapolated to a complete basis.", "thermal_terms": "An ideal gas at 1 bar, of rigid rotors with PBE0-D3(BJ)'s unscaled harmonic vibrations. The entropy of modes under about 100 cm⁻¹ is damped by Grimme's formula. Only one conformer counts, so entropies and free energies of floppy molecules are rough. All the methods share these terms, and the spin–orbit shift.", "charges_and_bond_orders": "Intrinsic charges and spin populations come from the DFT code's own form of intrinsic atomic orbitals, and bond orders are Wiberg–Mayer indices in similar orbitals.", "spin_orbit_coupling": "Only degenerate radicals' first-order lowering is counted, from their PBE0 orbitals, or for a free atom from the DFT code's built-in PBE atom."}, "check_against_measurements": "On 25 measured binding enthalpies of neutral ligands (mostly CO on transition metals, and amines and ethers on group 13), ωB97M-V is off by a mean of 13 kJ/mol (12%), and misses the marks that were set beforehand. Its changes between like molecules are 52% off, and 23 of the 27 clear ones have the right sign. The other methods' mean errors are PBE0-D3(BJ) 14% (a miss), r²SCAN-D4 17% (a miss), ωB97M(2) 27% (a miss), CCSD(T) 9.9% on 18. CCSD(T)'s leaves out 2 cases with a free Cu atom or opposed spins, withheld by a rule made after this check showed that such values can be far off.", "check_of_the_search": "Of 139 random reactions that were searched again, with 2.5 times the effort and other random starts, 0 of 263 species and 2 of 32 saddles came out over 4 kJ/mol lower. The largest fall in a barrier was 41 kJ/mol (13%). The reaction enthalpies moved by a mean of 0.1 kJ/mol (0.04%). That leaves out 1 whose repeat hadn't ended.", "doubts": ["Some of these results are doubtful; see the notes after them."], "products_less_reactants": {"enthalpy_at_298_K_kJ_per_mol": {"ωB97M-V": 78.7, "PBE0-D3(BJ)": 61.9, "r²SCAN-D4": 91.8, "ωB97M(2)": 163.6, "CCSD(T)": 113.4}, "agreement": "The 5 values agree on its sign. They span 102 kJ/mol, or 129% of ωB97M-V's.", "its_parts_kJ_per_mol": {"ωB97M-V electronic energy": 88.8, "spin–orbit shift": 0.0, "PBE0-D3(BJ) zero-point energy": -10.8, "heating to 298 K": 0.7}, "PBE0-D3(BJ)_entropy_at_298_K_J_per_mol_K": 196, "ωB97M-V_Gibbs_energy_at_1_bar_kJ_per_mol": {"298 K": 20, "500 K": -21, "700 K": -62}, "D3(BJ)_dispersion's_part_of_PBE0's_value_kJ_per_mol": 22.5}, "the_broken_bond_in_PBE0-D3(BJ)": {"ligand": "thf", "distances_Å": {"Mn–O": 2.079}, "bond_order": 0.25, "relaxed_force_constant_N_per_m": 108, "ligand's_intrinsic_charge_e": 0.15, "ligand's_Bader_charge_e": 0.06, "electronic_energy_to_part_the_unrelaxed_fragments_kJ_per_mol": 121, "their_relaxation_afterwards_kJ_per_mol": {"the rest": -47, "the ligand": -2}}, "ceilings_on_the_rate": {"method": "A rough ceiling, as no path was searched: the equilibrium constant, times the rate at which the two products would rejoin if every collision of hard spheres 5 Å across did so, and at most kT/h. A barrier to rejoining, a change of spin or the need to line up makes the real rate lower, perhaps by powers of ten. It's the forward rate alone, in the high-pressure limit, so a small molecule at a reactor's pressure can be far slower, and a surface far faster. The rates aren't checked against measurements, and an error of 10 kJ/mol changes one 8-fold at 300 °C. The methods share their entropies, whose error can be tenfold too, and isn't in the spread.", "200 °C": {"log10_of_the_rate_per_s": {"ωB97M-V": 11.5, "PBE0-D3(BJ)": 13.0, "r²SCAN-D4": 10.0, "ωB97M(2)": 2.1, "CCSD(T)": 7.6}, "spread_across_methods_in_powers_of_ten": 10.9, "at the cap that kT/h sets": ["PBE0-D3(BJ)"], "in_ωB97M-V": {"set_by": "the products' parting", "ΔH_kJ_per_mol": 77, "log10_of_the_prefactor_of_exp(−ΔH/RT)_per_s": 20.0}}, "300 °C": {"log10_of_the_rate_per_s": {"ωB97M-V": 13.0, "PBE0-D3(BJ)": 13.1, "r²SCAN-D4": 11.8, "ωB97M(2)": 5.3, "CCSD(T)": 9.8}, "spread_across_methods_in_powers_of_ten": 7.8, "at the cap that kT/h sets": ["PBE0-D3(BJ)"], "in_ωB97M-V": {"set_by": "the products' parting", "ΔH_kJ_per_mol": 76, "log10_of_the_prefactor_of_exp(−ΔH/RT)_per_s": 19.9}}, "400 °C": {"log10_of_the_rate_per_s": {"ωB97M-V": 13.1, "PBE0-D3(BJ)": 13.1, "r²SCAN-D4": 13.0, "ωB97M(2)": 7.5, "CCSD(T)": 11.4}, "spread_across_methods_in_powers_of_ten": 5.7, "at the cap that kT/h sets": ["ωB97M-V", "PBE0-D3(BJ)"]}}, "species": [{"species": "MnCp(CO)2(thf)", "name": "dicarbonyl(cyclopentadienyl)(tetrahydrofuran)manganese", "formula": "C11H13MnO3", "spin": "singlet", "spins_tried": ["singlet", "triplet", "quintet"], "starts_relaxed": {"by the learned potential": 74, "by DFT, until clearly higher": 9}, "in_PBE0-D3(BJ)": {"bonds_to_the_centre": [{"ligand": "Cp", "count": 1, "binds": "by 5 of its 5 possible donor atoms", "distances_Å": {"Mn–C": [2.1, 2.1, 2.146, 2.148, 2.163]}, "sum_of_those_bonds'_orders": 1.32, "ligand's_intrinsic_charge_e": -0.38}, {"ligand": "CO", "count": 2, "distances_Å": {"Mn–C": 1.763}, "bond_order": 1.12, "relaxed_force_constant_N_per_m": 336, "ligand's_intrinsic_charge_e": -0.2}, {"ligand": "thf", "count": 1, "distances_Å": {"Mn–O": 2.079}, "bond_order": 0.25, "relaxed_force_constant_N_per_m": 108, "ligand's_intrinsic_charge_e": 0.15}], "angles_degrees": {"C–Mn–C": [92], "C–Mn–Cp": [122, 123], "C–Mn–O": [96], "Cp–Mn–O": [120]}, "centre's_charge_e": {"intrinsic": 0.63, "Bader": 0.99}, "dipole_moment_D": 4.96, "highest_filled_level_eV": -5.55, "orbital_gap_eV": 5.06, "zero_point_energy_kJ_per_mol": 583.9, "entropy_at_298_K_J_per_mol_K": 512, "strongest_harmonic_infrared_bands_[cm⁻¹,km/mol]": [[610, 56], [824, 52], [956, 61], [1994, 1069], [2053, 879]], "atoms_Å": "Mn 0.000 0.000 0.000; C 1.532 1.243 -0.722; C 1.250 1.631 0.623; C 1.524 0.519 1.445; C 1.971 -0.553 0.644; C 1.974 -0.097 -0.709; H 1.433 1.867 -1.595; H 0.904 2.598 0.951; H 1.354 0.477 2.510; H 2.277 -1.529 0.988; H 2.272 -0.673 -1.572; C -1.181 0.945 -0.906; O -1.877 1.594 -1.558; C -0.402 -1.470 -0.887; O -0.588 -2.412 -1.525; C -2.105 -1.554 3.432; C -3.218 -0.648 2.875; C -2.623 -0.072 1.588; O -1.229 -0.389 1.631; C -1.132 -1.658 2.276; H -1.620 -1.085 4.288; H -2.472 -2.530 3.747; H -3.477 0.138 3.583; H -4.126 -1.209 2.659; H -2.702 1.009 1.497; H -3.060 -0.534 0.697; H -1.415 -2.444 1.567; H -0.092 -1.802 2.563"}}, {"species": "MnCp(CO)2", "name": "dicarbonyl(cyclopentadienyl)manganese", "formula": "C7H5MnO2", "spin": "triplet", "⟨S²⟩_in_ωB97M-V": 2.038, "spins_tried": ["singlet", "triplet", "quintet"], "electronic_energies_of_other_low_spins_over_this_one_kJ_per_mol": {"broken-symmetry singlet (a mixture of spins, with ⟨S²⟩ = 0.27 in ωB97M-V)": {"ωB97M-V": 22.6, "PBE0-D3(BJ)": 28.7, "r²SCAN-D4": 14.8, "ωB97M(2)": -17.4}}, "starts_relaxed": {"by the learned potential": 78, "by DFT, until clearly higher": 3}, "in_PBE0-D3(BJ)": {"bonds_to_the_centre": [{"ligand": "Cp", "count": 1, "binds": "by 5 of its 5 possible donor atoms", "distances_Å": {"Mn–C": [2.129, 2.13, 2.175, 2.175, 2.177]}, "sum_of_those_bonds'_orders": 1.15, "ligand's_intrinsic_charge_e": -0.43}, {"ligand": "CO", "count": 1, "distances_Å": {"Mn–C": 1.814}, "bond_order": 0.99, "relaxed_force_constant_N_per_m": 247, "ligand's_intrinsic_charge_e": -0.15}, {"ligand": "CO", "count": 1, "distances_Å": {"Mn–C": 1.826}, "bond_order": 0.97, "relaxed_force_constant_N_per_m": 238, "ligand's_intrinsic_charge_e": -0.15}], "angles_degrees": {"C–Mn–C": [102], "C–Mn–Cp": [128, 129]}, "centre's_charge_e": {"intrinsic": 0.73, "Bader": 0.96}, "centre's_intrinsic_spin_population": 1.99, "dipole_moment_D": 2.12, "highest_filled_level_eV": -5.94, "orbital_gap_eV": 3.37, "zero_point_energy_kJ_per_mol": 265.8, "entropy_at_298_K_J_per_mol_K": 411, "strongest_harmonic_infrared_bands_[cm⁻¹,km/mol]": [[560, 95], [634, 60], [828, 60], [2018, 1912], [2112, 825]], "atoms_Å": "Mn 0.000 0.000 0.000; C -0.687 -1.581 1.326; C 0.251 -2.077 0.394; C 1.490 -1.394 0.613; C 1.300 -0.486 1.677; C -0.050 -0.577 2.096; H -1.722 -1.875 1.408; H 0.080 -2.856 -0.333; H 2.410 -1.571 0.079; H 2.036 0.197 2.072; H -0.509 0.004 2.881; C 0.334 -0.009 -1.783; O 0.580 -0.080 -2.898; C -0.917 1.564 0.215; O -1.496 2.531 0.409"}}, {"species": "THF", "name": "tetrahydrofuran", "formula": "C4H8O", "smiles": "C1CCOC1", "spin": "singlet"}], "notes_on_the_results": {"doubts": ["ωB97M-V's reaction energy is 35 kJ/mol below CCSD(T)'s 123 (both electronic), so the main value is unsure.", "The reaction energy by ωB97M(2) lies 72 kJ/mol outside the range of ωB97M-V, PBE0-D3(BJ) and r²SCAN-D4. Either side may be wrong, as where one determinant describes a species badly.", "The methods disagree on the spin of MnCp(CO)2: the broken-symmetry singlet (a mixture of spins, with ⟨S²⟩ = 0.27 in ωB97M-V) is lower in ωB97M(2). Every value is for the triplet."]}, "run_times": ["search over shapes, conformers and spins, with the learned potential OrbMol-v2, 3 runs (13 to 28 atoms): 16 to 755 s each on 4 vCPUs (AMD EPYC).", "PBE0-D3(BJ) relaxations and vibrations, in the DFT code (28 atoms): 3,129 s on 16 vCPUs (AMD EPYC).", "single points in four functionals, with PBE0's charges and bond orders, in the DFT code (28 atoms): 1,224 s on 16 vCPUs (AMD EPYC).", "PBE0-D3(BJ) relaxations and vibrations, in the DFT code (15 atoms): 1,215 s on 8 vCPUs (AMD EPYC).", "single points in four functionals, with PBE0's charges and bond orders, in the DFT code, 2 runs (15 atoms): 337 to 464 s each on 8 vCPUs (AMD EPYC).", "PBE0-D3(BJ) relaxations and vibrations, in the DFT code (13 atoms): 22 s on 4 vCPUs (AMD EPYC).", "single points in four functionals, with PBE0's charges and bond orders, in the DFT code (13 atoms): 46 s on 4 vCPUs (AMD EPYC).", "CCSD(T) in a triple-zeta basis, and MP2 in a quadruple-zeta one, in the DFT code, 2 runs (15 to 28 atoms): 102 to 142 s each on one H200.", "CCSD(T) in a triple-zeta basis, and MP2 in a quadruple-zeta one, in the DFT code (13 atoms): 18 s on 16 vCPUs (AMD EPYC).", "PBE0-D3(BJ) single points of the two unrelaxed fragments, in the DFT code (15 atoms): 33 s on 8 vCPUs (AMD EPYC)."]}